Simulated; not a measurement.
{"formula": "AgCu3Co4O12", "space_group": "Im-3", "property": "magnetic ground state among collinear orders", "method": {"name": "r²SCAN+U (U = 2.3 eV on Co)", "program": "dft", "known_error": "On oxides and halides with a U in our tests, it told rightly whether a magnet has a net moment or is an antiferromagnet in 158 of 184, missed measured ordered moments by 0.3 μB on average, and gave an order to 10 of 11 that really have none. Its competing phases and elements may have used any of our builds. Put on one zero, their energies agreed within 0.13 meV per atom in nine of ten, but about one magnetic run in fifty ended in another state."}, "notes": ["The moments are spins alone, and a site's is that within a sphere whose radius is about 0.4 of its atom's shortest bond.", "r²SCAN binds monovalent Cu in oxides too weakly against divalent Cu and the metal, by about 0.1 eV for each Cu atom in our test against measurement. So it makes Cu₂O unstable against CuO and Cu, though the real one is stable."], "caution": "Some of these results are doubtful; see the notes after them.", "structure": {"cell": {"a": 7.094}, "sites": [["Ag", "2a", 0, 0, 0], ["Cu", "6b", 0, 0.5, 0.5], ["Co", "8c", 0.25, 0.25, 0.25], ["O", "24g", 0, 0.1769, 0.3122]], "relaxed_in": "r²SCAN+U (U = 2.3 eV on Co)", "starting_structure": "a calculated one from the Alexandria database"}, "values": {"magnetic_order": "ferromagnetic", "kind_of_order_is_decided_in_this_method": true, "net_moment_μB_per_formula_unit": 2.0, "magnetisation_T": 0.13, "site_moments_μB": {"Ag": 0.3, "Cu": 0.02, "Co": 0.04, "O": 0.12}, "spin_polarisation_at_fermi_level_percent": -96, "list_of_orders": [{"order": "parallel spins", "energy_meV_per_magnetic_atom": 0}, {"order": "no moments", "energy_meV_per_magnetic_atom": 113}, {"order": "parallel spins (0.1 μB on Ag and 1.7 μB on Co)", "energy_meV_per_magnetic_atom": 476}, {"order": "spins opposed in 2/3 of the Co–Co pairs at 3.55 Å (no moment on Ag and 1.6 μB on Co)", "energy_meV_per_magnetic_atom": 1085}]}, "ground_state": {"method": "r²SCAN+U", "program": "dft", "energy_above_hull_meV_per_atom": 98}, "notes_on_the_results": {"notes": ["By their coarse meshes of k-points, the list's energies can be several meV off.", "The polarisation is averaged over about 0.1 eV, and is negative since it favours the minority spin.", "One compound that might be among its lowest competing phases, Cu₅Co₁₉O₃₂ (structure by analogy, space group R3m, with 56 atoms in its primitive cell), went uncalculated, so the energy above the hull may be too low.", "This is the lowest state found from 19 collinear starts. The list's distances and energies, per Ag, are from rougher runs with fewer k-points, on the structure relaxed from parallel spins. With the two compared states relaxed and with the full k-points, the best other state lies 103 meV per Ag higher. The list leaves out further states, from +1103 up.", "In its magnetic order, a distortion strains the crystal by up to 0.2% and shifts atoms by up to 0.01 Å, which is averaged out in the structure that is given. Before that averaging, Ag has 12 O (4 at 2.53 and 8 at 2.55 Å).", "A run that starts from free atoms' orbitals, with high parallel spins, ends instead in another metallic state with moments of 1.8 μB. That lies 12 meV per atom above the lowest state that a search of the orbitals finds, with both on a starting guess that a learned potential had relaxed and DFT hadn't.", "The majority spin has a gap of 0.70 eV, with the Fermi level within 0.05 eV of its lower edge.", "The crystal comes out as a metal with its U, which suits insulators: a U favours moments, and an order of charges or orbitals that would open a gap can be missed."]}}